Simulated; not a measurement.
{"formula": "Li3Pd3Zn2", "space_group": "R3m", "property": "electric field gradients and quadrupole couplings", "method": {"name": "r²SCAN", "program": "our DFT code", "known_error": "In our tests on 74 crystals, 83 quadrupole couplings of various elements lay typically 10% from the measured ones, and within 25% four times in five, though small ones can be far off."}, "notes": ["The gradients are for atoms at rest. Vzz is the tensor's principal value of largest size. A coupling is the size of eQVzz/h, for the isotope's tabulated quadrupole moment Q (Stone, IAEA, INDC(NDS)-0833, 2021). A site's number counts its element's sites in the structure's order."], "caution": "Some of these results are doubtful; see the notes after them.", "structure": {"cell": {"a": 4.252, "c": 20.814}, "sites": [["Li", "3a", 0, 0, 0], ["Li", "3a", 0, 0, 0.1264], ["Li", "3a", 0, 0, 0.503], ["Pd", "3a", 0, 0, 0.377], ["Pd", "3a", 0, 0, 0.6268], ["Pd", "3a", 0, 0, 0.876], ["Zn", "3a", 0, 0, 0.252], ["Zn", "3a", 0, 0, 0.7507]], "relaxed_in": "r²SCAN", "starting_structure": "a guess, made by putting other elements into another crystal's structure, and relaxing or resizing it with learned potentials"}, "values": {"sites": {"Li1": {"Vzz_1e21_V_per_m2": 0.07, "asymmetry": 0.0, "isotope": "7Li", "quadrupole_coupling_size_MHz": 0.066, "highest_NQR_line_MHz": 0.033}, "Li2": {"Vzz_1e21_V_per_m2": 0.02}, "Li3": {"Vzz_1e21_V_per_m2": -0.07, "asymmetry": 0.0, "isotope": "7Li", "quadrupole_coupling_size_MHz": 0.065, "highest_NQR_line_MHz": 0.032}, "Pd1": {"Vzz_1e21_V_per_m2": 1.07, "asymmetry": 0.0, "isotope": "105Pd", "quadrupole_coupling_size_MHz": 17.1, "highest_NQR_line_MHz": 5.12}, "Pd2": {"Vzz_1e21_V_per_m2": -1.23, "asymmetry": 0.0, "isotope": "105Pd", "quadrupole_coupling_size_MHz": 19.7, "highest_NQR_line_MHz": 5.9}, "Pd3": {"Vzz_1e21_V_per_m2": -0.36, "asymmetry": 0.0, "isotope": "105Pd", "quadrupole_coupling_size_MHz": 5.68, "highest_NQR_line_MHz": 1.7}, "Zn1": {"Vzz_1e21_V_per_m2": 2.18, "asymmetry": 0.0, "Vzz_axis": "along c (along its bonds to Li and Pd)", "isotope": "67Zn", "quadrupole_coupling_size_MHz": 6.43, "highest_NQR_line_MHz": 1.93}, "Zn2": {"Vzz_1e21_V_per_m2": -2.4, "asymmetry": 0.0, "Vzz_axis": "along c (towards a neighbouring Pd)", "isotope": "67Zn", "quadrupole_coupling_size_MHz": 7.09, "highest_NQR_line_MHz": 2.13}}}, "ground_state": {"method": "r²SCAN", "program": "our DFT code", "energy_above_hull_meV_per_atom": 7, "magnetic_order": "none"}, "notes_on_the_results": {"notes": ["The gradient at Pd1, Pd2 and Pd3 is what is left of large parts that cancel. In our repeats of gradients over 0.3 × 10²¹ V/m² that passed our other checks, our DFT code's and VASP's sizes differed by over a quarter at 3 of 36 sites of Pd and 12 of 55 of Pt.", "At Li1, Li2, Li3, Pd1, Pd2 and Pd3, a coarser mesh of k-points may change the gradient by up to a quarter, or by 0.04 × 10²¹ V/m² where it is small.", "At Li2 the asymmetry comes out as 0.00, and 7Li's coupling and highest NQR line as 0.022 and 0.011 MHz. Only Vzz is given as a value, and it shows only that the gradient is near zero, since in a metal so small a one may be mostly the k-mesh's noise."]}, "run_times": {"this_property": ["Our DFT code, r²SCAN single point with electric field gradients (8 atoms, 4,000 k-points): 31 s on 16 vCPUs (Intel Xeon).", "Our DFT code, r²SCAN single point with electric field gradients (8 atoms, 1,728 k-points): 24 s on 4 vCPUs (AMD EPYC).", "Together these used 9.9 vCPU-minutes."]}}